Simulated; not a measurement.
{"formula": "Ca2FeSbO6", "space_group": "P2_1/c", "property": "infrared spectrum", "method": {"name": "r²SCAN+U (U = 2.5 eV on Fe), from the harmonic vibrations at Γ and the Born charges, with those charges from Berry phases, and with the electronic permittivity in HSE06", "program": "dft", "known_error": "In our tests of r²SCAN on 200 measured infrared and Raman lines of 41 crystals, half of the frequencies were within 1.6% and nine in ten within 7%, soft ones worst, but no intensity was compared with a measurement; none of those tests was on a magnet."}, "notes": ["By symmetry, the optical modes are 12Ag + 12Bg, seen in Raman spectra alone; and 17Au + 16Bu, seen in infrared spectra alone.", "Only a few kinds of bond are examined in naming a mode's motion, so it may also stretch others.", "The magnetic order has less symmetry than the atoms, and the modes are averaged over its domains, so any splitting that it causes is left out.", "The lines are at their harmonic, transverse frequencies. Stability away from Γ wasn't calculated. Intensities are areas, averaged over directions and for a mole of the formula as it's written. A relative one has the largest as 100, and is null where symmetry forbids the line. Brackets give the direction of the field that is absorbed. Only the main shares of the kinetic energy are given.", "The values leave out spin–orbit coupling.", "The remaining notes are on the crystal's structure and ground state.", "In our tests on oxides, the gap in r²SCAN with a U missed measured ones by 0.5 eV on average, and was about as often too wide as too narrow.", "r²SCAN+U can choose the wrong magnetic order, or give one to a crystal that really has none."], "caution": "Some of these results are doubtful; see the notes after them.", "structure": {"cell": {"a": 5.429, "b": 5.559, "c": 9.442, "beta": 124.93}, "sites": [["Ca", "4e", 0.2373, 0.0496, 0.7494], ["Fe", "2a", 0, 0, 0], ["Sb", "2d", 0.5, 0, 0.5], ["O", "4e", 0.1593, 0.2024, 0.4534], ["O", "4e", 0.2522, 0.7082, 0.4518], ["O", "4e", 0.3433, 0.0284, 0.2525]], "relaxed_in": "r²SCAN+U (U = 2.5 eV on Fe)", "starting_structure": "a calculated one from the Materials Project"}, "values": {"infrared_active_lines": 33, "strongest_line_cm-1": 617, "its_intensity_km_per_mol": 848, "total_intensity_km_per_mol": 9071, "highest_polar_longitudinal_frequency_cm-1": 742, "lines": [{"frequency_cm-1": 114, "symmetry": "Au (∥ b)", "relative_intensity": 2, "raman_active": false, "kinetic_energy": "Sb 43%, O 28%, Ca 24%"}, {"frequency_cm-1": 129, "symmetry": "Bu (⊥ b)", "relative_intensity": 14, "raman_active": false, "kinetic_energy": "Sb 50%, O 30%, Ca 18%"}, {"frequency_cm-1": 154, "symmetry": "Au (∥ b)", "relative_intensity": 4, "raman_active": false, "kinetic_energy": "Ca 53%, Fe 36%"}, {"frequency_cm-1": 159, "symmetry": "Bu (⊥ b)", "relative_intensity": 1, "raman_active": false, "kinetic_energy": "Fe 52%, Ca 38%"}, {"frequency_cm-1": 162, "symmetry": "Ag", "relative_intensity": null, "raman_active": true, "kinetic_energy": "O 78%, Ca 22%"}, {"frequency_cm-1": 175, "symmetry": "Au (∥ b)", "relative_intensity": 3, "raman_active": false, "kinetic_energy": "Ca 39%, Sb 31%, Fe 26%"}, {"frequency_cm-1": 178, "symmetry": "Ag", "relative_intensity": null, "raman_active": true, "kinetic_energy": "Ca 92%"}, {"frequency_cm-1": 179, "symmetry": "Au (∥ b)", "relative_intensity": 2, "raman_active": false, "kinetic_energy": "Sb 43%, Ca 27%, Fe 24%"}, {"frequency_cm-1": 184, "symmetry": "Bu (⊥ b)", "relative_intensity": 52, "raman_active": false, "kinetic_energy": "Ca 57%, O 24%, Sb 15%"}, {"frequency_cm-1": 184, "symmetry": "Bg", "relative_intensity": null, "raman_active": true, "kinetic_energy": "Ca 77%, O 23%"}, {"frequency_cm-1": 191, "symmetry": "Ag", "relative_intensity": null, "raman_active": true, "kinetic_energy": "Ca 81%, O 19%"}, {"frequency_cm-1": 198, "symmetry": "Bg", "relative_intensity": null, "raman_active": true, "kinetic_energy": "O 80%, Ca 20%"}, {"frequency_cm-1": 210, "symmetry": "Bu (⊥ b)", "relative_intensity": 37, "raman_active": false, "kinetic_energy": "Ca 56%, O 28%"}, {"frequency_cm-1": 215, "symmetry": "Bg", "relative_intensity": null, "raman_active": true, "kinetic_energy": "O 84%, Ca 16%"}, {"frequency_cm-1": 221, "symmetry": "Au (∥ b)", "relative_intensity": 33, "raman_active": false, "kinetic_energy": "O 35%, Fe 28%, Ca 24%"}, {"frequency_cm-1": 226, "symmetry": "Bg", "relative_intensity": null, "raman_active": true, "kinetic_energy": "Ca 69%, O 31%"}, {"frequency_cm-1": 228, "symmetry": "Au (∥ b)", "relative_intensity": 0, "raman_active": false, "kinetic_energy": "Ca 46%, Fe 30%, Sb 18%"}, {"frequency_cm-1": 240, "symmetry": "Au (∥ b)", "relative_intensity": 4, "raman_active": false, "kinetic_energy": "O 74%, Fe 17%"}, {"frequency_cm-1": 246, "symmetry": "Bg", "relative_intensity": null, "raman_active": true, "kinetic_energy": "Ca 86%"}, {"frequency_cm-1": 250, "symmetry": "Bu (⊥ b)", "relative_intensity": 98, "raman_active": false, "kinetic_energy": "Fe 58%, O 33%"}, {"frequency_cm-1": 252, "symmetry": "Bu (⊥ b)", "relative_intensity": 91, "raman_active": false, "kinetic_energy": "Fe 56%, O 30%"}, {"frequency_cm-1": 261, "symmetry": "Ag", "relative_intensity": null, "raman_active": true, "kinetic_energy": "Ca 77%, O 23%"}, {"frequency_cm-1": 272, "symmetry": "Au (∥ b)", "relative_intensity": 88, "raman_active": false, "kinetic_energy": "O 59%, Fe 30%"}, {"frequency_cm-1": 275, "symmetry": "Ag", "relative_intensity": null, "raman_active": true, "kinetic_energy": "O 93%"}, {"frequency_cm-1": 284, "symmetry": "Bu (⊥ b)", "relative_intensity": 0, "raman_active": false, "kinetic_energy": "O 31%, Ca 29%, Fe 26%"}, {"frequency_cm-1": 287, "symmetry": "Au (∥ b)", "relative_intensity": 13, "raman_active": false, "kinetic_energy": "O 60%, Fe 31%"}, {"frequency_cm-1": 302, "symmetry": "Bu (⊥ b)", "relative_intensity": 0, "raman_active": false, "kinetic_energy": "O 48%, Sb 22%, Fe 20%"}, {"frequency_cm-1": 313, "symmetry": "Bu (⊥ b)", "relative_intensity": 2, "raman_active": false, "kinetic_energy": "O 56%, Sb 19%, Ca 17%"}, {"frequency_cm-1": 317, "symmetry": "Ag", "relative_intensity": null, "raman_active": true, "kinetic_energy": "O 86%"}, {"frequency_cm-1": 323, "symmetry": "Au (∥ b)", "relative_intensity": 50, "raman_active": false, "kinetic_energy": "O 51%, Ca 19%, Sb 17%"}, {"frequency_cm-1": 325, "symmetry": "Bg", "relative_intensity": null, "raman_active": true, "kinetic_energy": "O 82%, Ca 18%"}, {"frequency_cm-1": 339, "symmetry": "Au (∥ b)", "relative_intensity": 44, "raman_active": false, "kinetic_energy": "O 38%, Sb 28%, Ca 19%"}, {"frequency_cm-1": 357, "symmetry": "Ag", "relative_intensity": null, "raman_active": true, "kinetic_energy": "O 94%"}, {"frequency_cm-1": 358, "symmetry": "Au (∥ b)", "relative_intensity": 1, "raman_active": false, "kinetic_energy": "O 74%"}, {"frequency_cm-1": 367, "symmetry": "Bu (⊥ b)", "relative_intensity": 65, "raman_active": false, "kinetic_energy": "O 57%, Sb 24%, Fe 15%"}, {"frequency_cm-1": 376, "symmetry": "Bu (⊥ b)", "relative_intensity": 69, "raman_active": false, "kinetic_energy": "O 69%, Sb 19%"}, {"frequency_cm-1": 386, "symmetry": "Bg", "relative_intensity": null, "raman_active": true, "kinetic_energy": "O 93%"}, {"frequency_cm-1": 388, "symmetry": "Bu (⊥ b)", "relative_intensity": 94, "raman_active": false, "kinetic_energy": "O 77%"}, {"frequency_cm-1": 429, "symmetry": "Bu (⊥ b)", "relative_intensity": 0, "raman_active": false, "kinetic_energy": "O 73%"}, {"frequency_cm-1": 433, "symmetry": "Au (∥ b)", "relative_intensity": 4, "raman_active": false, "kinetic_energy": "O 71%"}, {"frequency_cm-1": 434, "symmetry": "Ag", "relative_intensity": null, "raman_active": true, "kinetic_energy": "O 100%"}, {"frequency_cm-1": 437, "symmetry": "Bg", "relative_intensity": null, "raman_active": true, "kinetic_energy": "O 98%"}, {"frequency_cm-1": 443, "symmetry": "Ag", "relative_intensity": null, "raman_active": true, "kinetic_energy": "O 100%"}, {"frequency_cm-1": 462, "symmetry": "Bg", "relative_intensity": null, "raman_active": true, "kinetic_energy": "O 99%"}, {"frequency_cm-1": 496, "symmetry": "Au (∥ b)", "relative_intensity": 9, "raman_active": false, "kinetic_energy": "O 79%"}, {"frequency_cm-1": 523, "symmetry": "Ag", "relative_intensity": null, "raman_active": true, "kinetic_energy": "O 100%", "motion": "stretches Sb–O and Fe–O"}, {"frequency_cm-1": 528, "symmetry": "Ag", "relative_intensity": null, "raman_active": true, "kinetic_energy": "O 100%", "motion": "stretches Sb–O"}, {"frequency_cm-1": 528, "symmetry": "Bg", "relative_intensity": null, "raman_active": true, "kinetic_energy": "O 100%", "motion": "stretches Sb–O"}, {"frequency_cm-1": 595, "symmetry": "Bu (⊥ b)", "relative_intensity": 2, "raman_active": false, "kinetic_energy": "O 94%", "motion": "stretches Sb–O"}, {"frequency_cm-1": 599, "symmetry": "Au (∥ b)", "relative_intensity": 40, "raman_active": false, "kinetic_energy": "O 93%", "motion": "stretches Sb–O"}, {"frequency_cm-1": 604, "symmetry": "Au (∥ b)", "relative_intensity": 61, "raman_active": false, "kinetic_energy": "O 93%", "motion": "stretches Sb–O"}, {"frequency_cm-1": 613, "symmetry": "Au (∥ b)", "relative_intensity": 6, "raman_active": false, "kinetic_energy": "O 94%", "motion": "stretches Sb–O"}, {"frequency_cm-1": 617, "symmetry": "Bu (⊥ b)", "relative_intensity": 100, "raman_active": false, "kinetic_energy": "O 95%", "motion": "stretches Sb–O and Fe–O"}, {"frequency_cm-1": 624, "symmetry": "Bu (⊥ b)", "relative_intensity": 79, "raman_active": false, "kinetic_energy": "O 95%", "motion": "stretches Sb–O and Fe–O"}, {"frequency_cm-1": 696, "symmetry": "Bg", "relative_intensity": null, "raman_active": true, "kinetic_energy": "O 97%", "motion": "stretches Sb–O and Fe–O"}, {"frequency_cm-1": 714, "symmetry": "Bg", "relative_intensity": null, "raman_active": true, "kinetic_energy": "O 100%", "motion": "stretches Sb–O and Fe–O"}, {"frequency_cm-1": 731, "symmetry": "Ag", "relative_intensity": null, "raman_active": true, "kinetic_energy": "O 100%", "motion": "stretches Sb–O and Fe–O"}]}, "ground_state": {"method": "r²SCAN+U", "program": "dft", "energy_above_hull_meV_per_atom": 0, "magnetic_order": "antiferromagnetic"}, "notes_on_the_results": {"notes": ["The field's k-mesh was a little too coarse. So HSE06's response is corrected by half of the change that PBEsol+U shows from that mesh to a converged one, since HSE06's electronic permittivity changed by about that share in our tests. Uncorrected, the mean electronic permittivity is 4.18. In our tests HSE06's electronic permittivity was 5% below the measured one in MnO, and 7 to 25% below PBEsol+U's in four oxides.", "The second strongest line, at 250 cm⁻¹, is 98% as strong as the strongest, so a small error could make them change places.", "The Born charges, as means over directions and each element's atoms, are 2.43 for Ca, 4.09 for Fe, 5.20 for Sb and −2.36 for O. A line's dipole needn't follow from the mean Born charges, since their principal values run from −3.38 to −1.73 for O."]}, "run_times": {"this_property": ["r²SCAN+U finite-difference Γ-point phonons with their ground state (40 atoms, 32 k-points, spin-polarised): 1.8 h on 16 vCPUs (AMD EPYC).", "r²SCAN+U single point with Berry-phase polarisation, 61 runs (40 atoms, 4×4×4 k-mesh, spin-polarised): 3.4 to 10 min each on 16 vCPUs, summing to 5.6 h.", "HSE06 single point (40 atoms, 12 k-points, spin-polarised): 70 s on 16 vCPUs (AMD EPYC).", "HSE06 DFPT permittivity and Born charges with their ground state (40 atoms, 12 k-points, spin-polarised): 41 min on 32 vCPUs (AMD EPYC).", "PBEsol+U single point, 2 runs (40 atoms, spin-polarised): 13 s (24 k-points) and 49 s (96 k-points) on 16 vCPUs (AMD EPYC).", "PBEsol+U single point with band energies, 2 runs (40 atoms, 96 k-points, spin-polarised): 79 s (bands at 68 k-points) and 2.1 min (bands at 7 k-points) on 16 vCPUs.", "PBEsol+U DFPT permittivity and Born charges with their ground state, 2 runs (40 atoms, spin-polarised): 5.8 min (12 k-points) and 11 min (32 k-points, 32-point k-mesh for the field's response in a reduced basis) on 16 vCPUs (AMD EPYC).", "Together these used 147 vCPU-hours."]}}